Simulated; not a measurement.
{"subject": "A step of wet etching: the Si–H bond of SiH–H on an edge of a ten-atom cage cut from silicon and capped with H, as on a (100) face, attacked in water by H₂O₂ with HF, as an oxidant, with 3 further water molecules", "context": "The cluster is a free molecule that stands for one site of silicon, with no lattice to hold it. The etchant is met in mixtures of HF and H₂O₂. Clusters and etchants are crossed systematically, so this needn't be a workable etch, and one step's rate isn't a film's etch rate.", "cluster_smiles": "[SiH2]1[SiH]2[SiH2][SiH]3[SiH2][SiH]1[SiH2][SiH]([SiH2]2)[SiH:1]3[H:2]", "etchant_smiles": "[OH:3][OH:4].F", "numbered_atoms": "1 is the centre, 2 leaves it, and 3 or an atom like it attacks, and parts from 4. Protons on N, O, S and halogens are free to move, so the names are of the starting forms.", "total_charge": 0, "method": {"search": "A learned potential (OrbMol-v2), with a correction for the solvent that we fitted to DFT, searched at random for the complexes, intermediates and saddles, with protons passing directly or by way of the other molecules. It kept only paths on which the named etchant breaks the named bond, though a water may bind the centre too, and which leave the cluster's other bonds whole. So an attack by another of the molecules, on another bond or on a capping group may be faster. Most of that search ran on a quicker network that we taught to copy the potential, which then refined the lowest. A further search sought only a 1,2-shift, in which the oxidant's O binds one end of the bond, and the other end moves on to it as the oxidant splits. All structures are closed shells, so no path by way of radicals, or of the solid's own electrons and holes, was searched.", "structures_and_vibrations": "B3LYP-D4 in PySCF, in a C-PCM continuum of water with SMD's radii (but at least 2 Å for metals), then converged the lowest candidates, followed each saddle downhill to both its ends by relaxations in short steps, and gave the vibrations, by differences of its forces. Its basis is def2-SVP on H to F, and def2-TZVP on heavier atoms without the main groups' f functions, with diffuse functions on N, chalcogens and halogens. Every structure, vibration and energy here is from DFT or beyond. ", "energies": "Final energies are single points by PySCF, in the def2-TZVPD basis with density fitting, in SMD's continuum of water at 25 °C, with SMD18's radii for Br and I and at least 2 Å for each metal. Elements past Kr have def2's scalar-relativistic core potentials, and there is no other relativity, no spin–orbit coupling and no counterpoise correction. The second continuum is C-PCM, with 1.2 times the van der Waals radii (1.32 Å for H, and at least 2.4 Å for metals) and no surface tensions. The values in a vacuum are on the same structures. There most ions with two or more negative charges don't bind their last electrons, which only the basis holds in. CCSD(T) is a composite estimate of its basis limit in a vacuum, with ωB97M-V's solvation energy added: Hartree–Fock in quadruple zeta, MP2's correlation extrapolated from triple and quadruple zeta (both by PySCF), and Psi4's DLPNO-CCSD(T) less its local MP2 in triple zeta, with its normal cut-offs, but for a tight one on pairs and looser ones on triples. The bases are jun-cc-pV(n+d)Z for H, B to F and Al to Cl, cc-pwCVnZ for the d block, and aug-cc-pwCVnZ less its highest diffuse shell for the heavier p block, with core potentials from Cu on. The d block's outer cores and the heavier p block's d shells are correlated, and other cores are frozen. On 14 small reactions of ours, the local approximation was 0.014 eV (0.6% of their mean size) from canonical CCSD(T) on average, and at most 0.04 eV (3%), and bound every complex a little too weakly.", "charges_and_bond_orders": "Charges, Wiberg's bond orders (both in intrinsic atomic orbitals) and frontier levels are ωB97M-V's in SMD. Atoms are numbered by their lines in that point's own structure, and angles are in degrees.", "free_energies": "A free energy adds to each method's energy the zero-point and thermal terms of a rigid rotor and harmonic oscillator, with Grimme's free-rotor entropy for soft modes, at 1 mol/L. Each state is the lowest arrangement that was found for it, with no symmetry number or entropy of conformers, so values are for one bond. Changes of conformer and of hydrogen bonds, the moves of protons away from an intermediate's centre or within the reactants' and products' complexes, and a metal's uptake of water are all taken to be fast.", "barriers_and_rates": "The barrier is the largest rise in free energy along the path, from the separate reactants, their complex, or any intermediate that is reached before that rise's top. B3LYP-D4, with estimated thermal terms, judges which minima off the path are so reached. But where such a minimum seemed deep enough to raise the barrier, and its way in lay within about 30 kJ/mol of that top, ωB97M-V at 25 °C settles it for all methods. Every method's barrier is along the path that is lowest by ωB97M-V, which needn't be its own lowest. Rates are Eyring's, with no tunnelling or recrossing. The continuum is that of pure water at 25 °C at every temperature, which is a rough stand-in for a hot or concentrated bath, and its own entropy is counted in the energy. Bringing molecules together costs a gas's entropy here, so a barrier from the separate reactants probably grows too fast with temperature, by roughly 15 kJ/mol in 100 K, and these rates give no reliable activation energy."}, "known_errors": "These calculations missed their check against measurements, in every method. On 31 measured rates of molecules in water, ωB97M-V's barriers are 13 kJ/mol (17%) off on average, which is over a hundredfold in rate. It orders 49 of 53 clearly different pairs of molecules' rates rightly, but its differences are about as far off as the measured ones are large. Against 19 etch rates of Si, Ge and their compounds, each taken as one site's barrier, it's 27 kJ/mol (30%) off, and orders only 16 of 21 clear pairs rightly, so it doesn't predict selectivities. Its 22 activation energies are 30 kJ/mol (51%) too low on average. No molecule tested an oxidation, fluoride's attack on Si, or any bond of Si or Ge but Si–O, and nothing tested HfO₂, ZrO₂, a low-k film or any III–V compound but AlN. For Si–Si and Si–H bonds, ωB97M-V's barriers are 4 kJ/mol (5%) off on average against five etch rates of silicon, in baths with no oxidant. In our oxidations by peroxides, ωB97M-V is on average 14 kJ/mol (about 12% of the barrier) above CCSD(T) at 100 highest saddles whose O–O is over 1.7 Å, by up to 49, but on average level with it at 292 shorter ones. So a barrier with a long O–O is probably too high, and its choice between two mechanisms with unlike O–O lengths is unreliable. The products' complex is the lowest oxidised form that was found, which may lie further steps beyond the last saddle. In our own tests, three new searches in place of the one, with an earlier and less thorough way of following them up, moved 102 barriers by 4 kJ/mol (6%) on average, 13 of them by over 10, and by at most 26. Converging and vibrating the structures again in a triple-zeta basis on every atom moved 21 smaller cases' barriers by 1.2 kJ/mol (1.4%) on average, and by at most 4. The forces leave out the grid's response. Adding it, on a finer grid, moved 34 structures' free energies by 0.3 kJ/mol on average (0.4% of a typical barrier), and by at most 3.", "separate_reactants": {"about": "The zero of every level is the cluster alone at 1 mol/L, and the etchant together with its waters at 1 mol/L, each in the continuum. That leaves out the coming together of HF and H₂O₂ from a dilute bath, whose free energy is +10 kJ/mol by ωB97M-V at 1 mol/L, from three waters round each.", "cluster": {"centre": "Si10", "centre's_charge": 0.24, "centre's_neighbours": [{"atoms": "Si10–H25", "group": "H, which leaves", "length_ang": 1.49, "bond_order": 0.96, "charge": -0.1}, {"atoms": "Si10–Si4", "group": "SiH(Si)(Si)", "length_ang": 2.348, "bond_order": 0.99, "charge": 0.03, "angle_from_the_leaving_atom": 110}, {"atoms": "Si10–Si8", "group": "SiH(Si)(Si)", "length_ang": 2.347, "bond_order": 0.99, "charge": 0.03, "angle_from_the_leaving_atom": 110}, {"atoms": "Si10–H26", "group": "H", "length_ang": 1.49, "bond_order": 0.96, "charge": -0.1, "angle_from_the_leaving_atom": 108}], "highest_filled_eV": -9.508, "lowest_empty_eV": 0.382}, "etchant_with_its_waters": {"molecules": "H₂O₂ + HF + 3 H₂O", "highest_filled_eV": -10.851}}, "mechanism": "oxidation in one step", "lowest_path_found": [{"point": "the reactants' complex", "molecules": "Si₁₀H₁₆ + H₂O₂ + HF + 3 H₂O", "free_energy_at_25_C_kJ_per_mol": {"ωB97M-V": 25.7, "PBE0-D3(BJ)": 27.6, "r²SCAN-D4": 27.8, "LC-ωPBE-D3(BJ)": 24.0, "ωB97M-V in C-PCM": 29.6}, "energy_without_thermal_terms_by_ωB97M-V_kJ_per_mol": -24.6, "centre": "Si10", "centre's_charge": 0.24, "centre's_neighbours": [{"atoms": "Si10–H11", "group": "H, which leaves", "length_ang": 1.483, "bond_order": 0.96, "charge": -0.1}, {"atoms": "Si10–Si4", "group": "SiH(Si)(Si)", "length_ang": 2.345, "bond_order": 0.99, "charge": 0.03, "angle_from_the_leaving_atom": 112}, {"atoms": "Si10–Si8", "group": "SiH(Si)(Si)", "length_ang": 2.346, "bond_order": 0.99, "charge": 0.03, "angle_from_the_leaving_atom": 112}, {"atoms": "Si10–H32", "group": "H", "length_ang": 1.492, "bond_order": 0.95, "charge": -0.11, "angle_from_the_leaving_atom": 107}]}, {"point": "saddle 1", "what": "Between the two ends of its descents, Si10–O12 forms, H11–O12 forms, Si10–H11 breaks, O12–O13 breaks, H33 moves from F14 to O15, H36 moves from O15 to O13, H40 moves from O12 to O17 and H41 moves from O17 to F14.", "unstable_mode_per_cm": "519i", "that_mode_mostly_changes": ["H11–O12", "O12–O13"], "free_energy_at_25_C_kJ_per_mol": {"ωB97M-V": 138.1, "PBE0-D3(BJ)": 122.6, "r²SCAN-D4": 93.4, "LC-ωPBE-D3(BJ)": 157.1, "ωB97M-V in C-PCM": 146.9}, "energy_without_thermal_terms_by_ωB97M-V_kJ_per_mol": 89.0, "centre": "Si10", "centre's_charge": 0.53, "centre's_neighbours": [{"atoms": "Si10–H11", "group": "H, which leaves", "length_ang": 1.543, "bond_order": 0.71, "charge": -0.12}, {"atoms": "Si10–Si4", "group": "SiH(Si)(Si)", "length_ang": 2.43, "bond_order": 0.83, "charge": -0.05, "angle_from_the_leaving_atom": 88}, {"atoms": "Si10–Si8", "group": "SiH(Si)(Si)", "length_ang": 2.351, "bond_order": 0.95, "charge": -0.01, "angle_from_the_leaving_atom": 120}, {"atoms": "Si10–O12", "group": "O(O)", "length_ang": 1.884, "bond_order": 0.39, "charge": -0.52, "hydrogen_bonds_accepted": 1, "angle_from_the_leaving_atom": 63}, {"atoms": "Si10–H32", "group": "H", "length_ang": 1.491, "bond_order": 0.91, "charge": -0.15, "angle_from_the_leaving_atom": 122}], "other_changing_bonds": [{"atoms": "H11–O12", "length_ang": 1.816, "bond_order": 0.15}, {"atoms": "O12–O13", "length_ang": 1.635, "bond_order": 0.76}, {"atoms": "O13–H36", "length_ang": 1.027, "bond_order": 0.65}, {"atoms": "F14–H41", "length_ang": 1.072, "bond_order": 0.48}, {"atoms": "O15–H36", "length_ang": 1.56, "bond_order": 0.18}, {"atoms": "O17–H41", "length_ang": 1.3, "bond_order": 0.34}]}, {"point": "the products' complex", "molecules": "Si₁₀H₁₆O + HF + 4 H₂O", "free_energy_at_25_C_kJ_per_mol": {"ωB97M-V": -392.3, "PBE0-D3(BJ)": -393.8, "r²SCAN-D4": -393.3, "LC-ωPBE-D3(BJ)": -396.4, "ωB97M-V in C-PCM": -389.7}, "energy_without_thermal_terms_by_ωB97M-V_kJ_per_mol": -448.0, "centre": "Si10", "centre's_charge": 0.71, "centre's_neighbours": [{"atoms": "Si10–H11", "group": "H(O), which leaves", "length_ang": 4.195, "bond_order": 0, "charge": 0.41}, {"atoms": "Si10–Si4", "group": "SiH(Si)(Si)", "length_ang": 2.35, "bond_order": 0.95, "charge": -0.01}, {"atoms": "Si10–Si8", "group": "SiH(Si)(Si)", "length_ang": 2.344, "bond_order": 0.97, "charge": 0.01}, {"atoms": "Si10–O12", "group": "OH", "length_ang": 1.675, "bond_order": 0.74, "charge": -0.86, "hydrogen_bonds_accepted": 2}, {"atoms": "Si10–H32", "group": "H", "length_ang": 1.492, "bond_order": 0.91, "charge": -0.14}]}], "barrier": {"at_25_C_kJ_per_mol": {"ωB97M-V": 138.1, "PBE0-D3(BJ)": 122.6, "r²SCAN-D4": 93.4, "LC-ωPBE-D3(BJ)": 157.1, "ωB97M-V in C-PCM": 146.9}, "range_over_the_methods_kJ_per_mol": 63.7, "that_range_as_percent_of_ωB97M-V's_barrier": 46, "by_ωB97M-V_it_runs": "from the separate reactants to saddle 1", "its_parts_by_ωB97M-V_kJ_per_mol": {"energy_in_a_vacuum": 86.3, "the_continuum": 2.7, "zero_point_energy": -3.9, "thermal_enthalpy": 1.0, "minus_T_times_entropy": 52.0}, "the_same_rise_by_the_structures'_B3LYP-D4_kJ_per_mol": 134.6}, "rates": [{"celsius": 25, "barrier_by_ωB97M-V_kJ_per_mol": 138.1, "log10_of_the_rate_per_second_with_1_mol_per_L_of_etchant_with_its_parts_together": {"ωB97M-V": -11.4, "PBE0-D3(BJ)": -8.7, "r²SCAN-D4": -3.6, "LC-ωPBE-D3(BJ)": -14.7, "ωB97M-V in C-PCM": -12.9}}, {"celsius": 80, "barrier_by_ωB97M-V_kJ_per_mol": 148.3, "log10_of_the_rate_per_second_with_1_mol_per_L_of_etchant_with_its_parts_together": {"ωB97M-V": -9.1, "PBE0-D3(BJ)": -6.8, "r²SCAN-D4": -2.5, "LC-ωPBE-D3(BJ)": -11.9, "ωB97M-V in C-PCM": -10.4}}], "rival_saddles": [{"between_the_same_states_as": "saddle 1", "point": "saddle 2", "what": "Between the two ends of its descents, Si10–O13 forms, H11–O13 forms, Si10–H11 breaks, O12–O13 breaks, H34 moves from O13 to O17, H35 moves from F14 to O12, H39 moves from O16 to F14 and H41 moves from O17 to O16.", "unstable_mode_per_cm": "938i", "that_mode_mostly_changes": ["H11–O13", "Si10–H11", "F14–H35", "O12–H35"], "free_energy_at_25_C_kJ_per_mol": {"ωB97M-V": 161.6, "PBE0-D3(BJ)": 128.4, "r²SCAN-D4": 90.4, "LC-ωPBE-D3(BJ)": 179.7, "ωB97M-V in C-PCM": 166.8}, "energy_without_thermal_terms_by_ωB97M-V_kJ_per_mol": 119.7, "centre": "Si10", "centre's_charge": 0.28, "centre's_neighbours": [{"atoms": "Si10–H11", "group": "H, which leaves", "length_ang": 1.596, "bond_order": 0.63, "charge": 0.01}, {"atoms": "Si10–Si4", "group": "SiH(Si)(Si)", "length_ang": 2.34, "bond_order": 0.99, "charge": 0.04, "angle_from_the_leaving_atom": 107}, {"atoms": "Si10–Si8", "group": "SiH(Si)(Si)", "length_ang": 2.342, "bond_order": 0.98, "charge": 0.05, "angle_from_the_leaving_atom": 102}, {"atoms": "Si10–O13", "group": "OH(O)", "length_ang": 2.911, "bond_order": 0.12, "charge": -0.42, "hydrogen_bonds_accepted": 0, "angle_from_the_leaving_atom": 10}, {"atoms": "Si10–H32", "group": "H", "length_ang": 1.487, "bond_order": 0.96, "charge": -0.08, "angle_from_the_leaving_atom": 105}], "other_changing_bonds": [{"atoms": "H11–O13", "length_ang": 1.364, "bond_order": 0.29}, {"atoms": "O12–O13", "length_ang": 1.766, "bond_order": 0.63}, {"atoms": "O12–H35", "length_ang": 1.166, "bond_order": 0.46}, {"atoms": "F14–H35", "length_ang": 1.186, "bond_order": 0.37}]}], "net_reaction": {"about": "That bond's reaction with the neutral reagent, between separate molecules in the continuum with no explicit water, each at 1 mol/L but for water, which is pure. The path's own products may differ from these, as by taking up water. Against eight measured equilibria, ωB97M-V's net reactions are 28 kJ/mol (109%) too favourable for the four in which HF replaces a borate's OH, and 6 (47%) off on average for the rest.", "smiles": "OO + [SiH2]1[SiH]2[SiH2][SiH]3[SiH2][SiH]1[SiH2][SiH]([SiH2]2)[SiH2]3 >> O + O[SiH]1[SiH]2[SiH2][SiH]3[SiH2][SiH]([SiH2]2)[SiH2][SiH]1[SiH2]3", "free_energy_at_25_C_kJ_per_mol": {"ωB97M-V": -401.6, "PBE0-D3(BJ)": -395.0, "r²SCAN-D4": -397.4, "LC-ωPBE-D3(BJ)": -402.0, "CCSD(T)": -411.4, "ωB97M-V in C-PCM": -399.1}, "energy_without_thermal_terms_by_ωB97M-V_kJ_per_mol": -419.6}, "other_saddles_or_held_points": {"about": "These are the structures' own B3LYP-D4 energies, with no thermal terms, above the reactants' complex. None is on the paths above.", "list": [{"between": ["the reactants' complex", "an adduct"], "is_a_saddle": true, "energy_kJ_per_mol": 60.6, "changing_bonds_ang": ["Si–F 1.91", "F–H 2.58"]}, {"between": ["the products' complex", "an adduct"], "is_a_saddle": true, "energy_kJ_per_mol": 126.0, "changing_bonds_ang": ["Si–H 1.56", "H–O 1.58", "O–O 1.71", "O–H 1.49", "O–H 1.04"]}]}, "starts_in_the_search": 11342, "series": ["Si–H on cages cut from silicon, in which what changes is the site", "SiH–H on an edge of a ten-atom cage cut from silicon and capped with H, as on a (100) face with each etchant"], "structures_ang": {"the separate cluster": ["Si 2.608 -0.470 -0.555", "Si 1.339 -1.629 1.045", "Si -0.480 -2.666 -0.016", "Si -1.821 -1.046 -1.058", "Si -0.543 0.114 -2.649", "Si 1.279 1.159 -1.601", "Si 0.479 2.664 0.014", "Si -0.793 1.516 1.619", "Si 0.545 -0.113 2.651", "Si -2.605 0.468 0.556", "H 3.126 -1.426 -1.574", "H 3.776 0.179 0.103", "H 2.189 -2.660 1.708", "H -1.287 -3.418 0.986", "H 0.016 -3.638 -1.030", "H -2.979 -1.706 -1.727", "H -0.052 -0.833 -3.688", "H -1.392 1.138 -3.322", "H 2.089 1.896 -2.615", "H -0.364 3.701 -0.643", "H 1.624 3.352 0.674", "H -1.299 2.478 2.642", "H -0.253 -0.840 3.678", "H 1.694 0.539 3.339", "H -3.433 -0.253 1.562", "H -3.466 1.494 -0.097"], "the reactants' complex": ["Si 4.152 -0.601 1.131", "Si 2.052 -0.335 2.151", "Si 1.214 1.753 1.485", "Si 0.864 1.765 -0.835", "Si 2.968 1.496 -1.846", "Si 3.908 -0.559 -1.204", "Si 2.489 -2.310 -1.868", "Si 0.384 -2.049 -0.856", "Si 0.726 -2.144 1.463", "Si -0.485 0.002 -1.591", "H -1.902 0.171 -1.188", "O -2.114 0.173 2.923", "O -1.847 0.172 1.511", "F -5.132 -0.297 -1.074", "O -4.291 1.916 -1.477", "O -3.517 -1.683 0.632", "O -2.681 2.589 0.519", "H 4.761 -1.894 1.549", "H 5.069 0.493 1.558", "H 2.218 -0.367 3.634", "H 0.003 2.143 2.249", "H 2.268 2.767 1.781", "H 0.281 3.071 -1.260", "H 3.877 2.605 -1.441", "H 2.832 1.540 -3.329", "H 5.242 -0.725 -1.852", "H 2.344 -2.302 -3.351", "H 3.088 -3.617 -1.476", "H -0.514 -3.162 -1.283", "H -0.551 -2.215 2.222", "H 1.480 -3.396 1.761", "H -0.445 0.003 -3.082", "H -3.138 3.062 1.230", "H -3.741 1.925 -2.277", "H -4.758 0.651 -1.255", "H -1.431 -0.430 3.271", "H -3.684 2.191 -0.726", "H -2.468 -0.539 1.167", "H -3.045 -2.364 0.129", "H -4.103 -1.240 -0.020", "H -2.376 1.740 0.922"], "saddle 1": ["Si -1.152 -0.159 -4.547", "Si -0.523 1.980 -3.811", "Si -2.193 2.885 -2.437", "Si -2.464 1.495 -0.564", "Si -3.231 -0.572 -1.373", "Si -1.566 -1.553 -2.704", "Si 0.405 -1.739 -1.443", "Si 1.068 0.372 -0.661", "Si 1.410 1.791 -2.499", "Si -0.534 1.153 0.873", "H -1.389 0.153 1.679", "O 0.252 0.407 2.413", "O 1.746 0.817 2.939", "F 2.025 -2.545 4.295", "O 3.339 -1.103 2.292", "O 1.668 -0.005 5.376", "O 0.154 -2.223 2.876", "H -2.377 -0.062 -5.390", "H -0.071 -0.738 -5.396", "H -0.256 2.858 -4.988", "H -3.461 3.037 -3.209", "H -1.772 4.255 -2.021", "H -3.591 2.067 0.245", "H -3.535 -1.490 -0.236", "H -4.484 -0.447 -2.174", "H -1.989 -2.901 -3.188", "H 0.179 -2.653 -0.285", "H 1.482 -2.343 -2.278", "H 2.393 0.206 0.007", "H 1.823 3.143 -2.023", "H 2.534 1.252 -3.318", "H -0.331 2.565 1.307", "H 3.073 -1.760 2.967", "H 0.268 -2.689 2.031", "H 1.663 0.584 3.936", "H 2.355 0.073 2.575", "H 3.144 -1.520 1.437", "H 1.798 -0.959 5.189", "H 0.800 0.055 5.805", "H 0.165 -1.246 2.653", "H 1.174 -2.443 3.652"], "the products' complex": ["Si 0.597 3.209 -3.224", "Si 2.649 2.246 -2.610", "Si 3.035 2.634 -0.327", "Si 1.303 1.683 0.942", "Si -0.735 2.663 0.313", "Si -1.141 2.256 -1.964", "Si -1.199 -0.049 -2.404", "Si 0.830 -1.034 -1.753", "Si 2.572 -0.067 -2.998", "Si 1.221 -0.628 0.522", "H -0.949 -4.199 0.158", "O -0.023 -1.351 1.378", "O -2.771 -0.838 1.308", "F -2.105 -2.813 4.660", "O -0.770 -4.008 1.091", "O -2.963 -3.252 2.488", "O -0.011 -1.215 4.009", "H 0.349 2.983 -4.675", "H 0.643 4.679 -2.990", "H 3.750 2.850 -3.415", "H 4.342 2.040 0.071", "H 3.101 4.099 -0.069", "H 1.552 1.921 2.395", "H -1.846 2.119 1.140", "H -0.676 4.134 0.541", "H -2.440 2.872 -2.361", "H -2.337 -0.685 -1.682", "H -1.412 -0.267 -3.862", "H 0.786 -2.505 -1.999", "H 2.347 -0.329 -4.447", "H 3.872 -0.688 -2.617", "H 2.520 -1.242 0.925", "H -0.001 -1.285 2.383", "H -3.116 -0.801 0.403", "H -0.204 -0.312 4.308", "H -0.437 -3.081 1.104", "H -2.501 -3.022 3.694", "H -3.044 -2.359 2.054", "H -2.221 -3.676 1.978", "H -1.797 -0.922 1.205", "H -0.769 -1.759 4.325"], "saddle 2": ["Si -1.426 -2.836 -3.331", "Si -2.919 -2.894 -1.520", "Si -3.457 -0.701 -0.877", "Si -1.504 0.466 -0.286", "Si -0.012 0.502 -2.098", "Si 0.532 -1.695 -2.720", "Si 1.546 -2.822 -0.926", "Si 0.068 -2.908 0.896", "Si -1.921 -4.007 0.290", "Si -0.455 -0.694 1.455", "H 0.989 -0.038 1.637", "O 3.340 2.021 1.679", "O 1.959 0.920 1.664", "F 2.994 3.317 -0.252", "O 2.447 3.494 3.739", "O 0.529 4.229 -0.122", "O 0.259 2.906 2.193", "H -1.090 -4.226 -3.748", "H -2.069 -2.150 -4.486", "H -4.165 -3.613 -1.913", "H -4.121 0.012 -2.003", "H -4.395 -0.723 0.278", "H -1.839 1.844 0.164", "H 1.215 1.252 -1.722", "H -0.653 1.202 -3.246", "H 1.475 -1.662 -3.875", "H 2.794 -2.124 -0.515", "H 1.900 -4.208 -1.340", "H 0.704 -3.570 2.070", "H -1.599 -5.411 -0.084", "H -2.849 -4.033 1.453", "H -1.126 -0.537 2.773", "H 3.118 2.586 2.476", "H 1.284 1.648 1.863", "H 3.159 2.664 0.724", "H 2.712 4.427 3.718", "H 1.551 3.467 3.332", "H 0.005 3.863 -0.851", "H 1.453 3.897 -0.267", "H -0.658 2.716 2.441", "H 0.225 3.421 1.340"]}, "run_times": ["search by a learned potential (OrbMol-v2) plus a model of solvation, 2 runs (41 atoms): 641 to 1,266 s each on 32 vCPUs (AMD EPYC).", "convergence of saddles, with the descents to their ends, by B3LYP-D4 in C-PCM water, in PySCF, 4 runs (41 atoms): 2,425 to 3,893 s each on 32 vCPUs (AMD EPYC, Intel Xeon).", "relaxation of the lowest candidates by B3LYP-D4 in C-PCM water, in PySCF, 2 runs (41 atoms): 1,626 to 2,731 s each on 32 vCPUs (AMD EPYC, Intel Xeon).", "vibrations by B3LYP-D4 in C-PCM water, in PySCF, 14 runs (26 to 41 atoms): 543 to 1,768 s each on 32 vCPUs (AMD EPYC).", "def2-TZVPD single points in PySCF, in four functionals in SMD water, and in ωB97M-V also in C-PCM and a vacuum, 5 runs (41 atoms): 1,092 to 1,613 s each on 16 vCPUs (AMD EPYC).", "search by a learned potential (OrbMol-v2) plus a model of solvation, 4 runs (15 to 27 atoms): 37 to 381 s each on 16 vCPUs (AMD EPYC).", "relaxation of the lowest candidates by B3LYP-D4 in C-PCM water, in PySCF, 2 runs (26 to 27 atoms): 52 to 231 s each on 16 vCPUs (AMD EPYC).", "relaxation of the lowest candidates by B3LYP-D4 in C-PCM water, in PySCF, 4 runs (3 to 15 atoms): 17 to 161 s each on 4 vCPUs (AMD EPYC).", "vibrations by B3LYP-D4 in C-PCM water, in PySCF, 4 runs (3 to 15 atoms): 7 to 336 s each on 4 vCPUs (AMD EPYC).", "def2-TZVPD single points in PySCF, in four functionals in SMD water, and in ωB97M-V also in C-PCM and a vacuum, 5 runs (3 to 26 atoms): 18 to 874 s each on 4 vCPUs (AMD EPYC).", "search by a learned potential (OrbMol-v2) plus a model of solvation, 2 runs (3 to 4 atoms): 10 to 60 s each on 4 vCPUs (AMD EPYC).", "def2-TZVPD single points in PySCF, in four functionals in SMD water, and in ωB97M-V also in C-PCM and a vacuum (27 atoms): 688 s on 8 vCPUs (AMD EPYC)."]}